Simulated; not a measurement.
{"formula": "ThAl", "space_group": "Cmcm", "property": "phonon spectrum", "method": {"name": "harmonic phonons by finite displacements in r²SCAN", "program": "The DFT code for the forces and phonopy 4.13 for the interpolation, with our own scripts for the force constants and sums", "known_error": "Our tests against measurement had no spectrum whose electrons changed their state."}, "notes": ["Wavevectors q are in the reciprocal axes of the conventional cell. After ≡ comes the shortest equivalent one.", "The vibrations are calculated without spin–orbit coupling, which can shift them with such heavy atoms."], "caution": "Some of these results are doubtful; see the notes after them.", "values": {"has_imaginary_modes": null, "highest_frequency_cm-1": null, "mean_frequency_cm-1": null, "zero_point_energy_meV_per_atom": null, "vibrational_entropy_J_per_K_mol_atoms": null, "isochoric_heat_capacity_J_per_K_mol_atoms": null}, "structure": {"cell": {"a": 4.455, "b": 11.514, "c": 4.213}, "sites": [["Th", "4c", 0, 0.144, 0.25], ["Al", "4c", 0, 0.4306, 0.25]], "relaxed_in": "r²SCAN", "starting_structure": "a calculated one from the Materials Project"}, "ground_state": {"method": "r²SCAN", "program": "dft", "energy_above_hull_meV_per_atom": 14, "magnetic_order": "antiferromagnetic"}, "notes_on_the_results": {"notes": ["Those differ slightly, which adds to the error of any difference between the runs, and can by itself fail a check.", "The spectrum isn't settled, since shifts of the atoms by about 0.003 Å changed the energy or the moments by more than harmonic forces allow.", "So the following numbers, which the forces give all the same, don't count as values. They may be far off, and show neither that the crystal is stable nor that it would distort. They were found by frozen waves at 12 distinct wavevectors, interpolated by phonopy from a superlattice that is at least 12 Å across. The lowest mode is 27 cm⁻¹ at q = (0, 1/2, 0).", "At Γ the optical modes are at 84, 86, 87, 209, 218, 234, 238, 295 and 343 cm⁻¹. The whole spectrum's top is 344 cm⁻¹.", "On the zone's boundary, where a wave doubles the cell, the lowest mode at each point is 38 cm⁻¹ at q = (1, 0, 0) ≡ (0, 1, 0), 58 cm⁻¹ at q = (1/2, 1/2, 1/2), 60 cm⁻¹ at q = (1/2, 1/2, 0), 72 cm⁻¹ at q = (0, 0, 1/2) and 78 cm⁻¹ at q = (1, 0, 1/2) ≡ (0, 1, 1/2). The softest has 89% of its kinetic energy on Th and 11% on Al, and moves the atoms mostly along c.", "The sums over the zone give a mean frequency of 164 cm⁻¹, a zero-point energy of 30.5 meV per atom, and at 298 K an entropy of 36.6 and a heat capacity of 23.3 J/(K·mol of atoms). The lowest gap in the spectrum runs from 96 to 199 cm⁻¹.", "The remaining notes are on the crystal's structure and ground state.", "DFT often gives a metal weak moments that the real one lacks, so this one's may not be real."]}, "run_times": {"this_property": ["r²SCAN single point, 39 runs (spin-polarised): from 53 s (8 atoms, 768 k-points) to 15 min (16 atoms, 384 k-points) on 16 vCPUs, summing to 4.2 h.", "r²SCAN single point (32 atoms, 192 k-points, spin-polarised): 5.7 min on 32 vCPUs (Intel Xeon).", "r²SCAN single point, 3 runs (32 atoms, 192 k-points, spin-polarised): 46 to 95 min each on 16 vCPUs (Intel Xeon), summing to 3.9 h.", "phonopy, phonon spectrum and thermal properties from given force constants (4 atoms): 2 s on 4 vCPUs (AMD EPYC).", "Together these used 133 vCPU-hours."]}}